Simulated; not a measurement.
{"formula": "MnNi2Pd", "space_group": "P4/mmm", "property": "magnetic ground state among collinear orders", "method": {"name": "r²SCAN", "program": "dft", "known_error": "On metals of V to Ni other than oxides and halides in our tests, it told rightly whether a magnet has a net moment or is an antiferromagnet in 82 of 96, made strong magnets' net moments 14% too large on average, and gave moments to 13 of 22 that have no magnetic order. Its competing phases and elements may have used any of our builds. Put on one zero, their energies agreed within 0.13 meV per atom in nine of ten, but about one magnetic run in fifty ended in another state."}, "notes": ["The moments are spins alone, and a site's is that within a sphere whose radius is about 0.4 of its atom's shortest bond.", "Moments that are too large can reverse the polarisation's sign, as they do in iron.", "In our tests r²SCAN made most magnetic metals' net moments too large, a few by over half. A weak moment can be several times too large, and even a large one may not be real."], "caution": "Some of these results are doubtful; see the notes after them.", "structure": {"cell": {"a": 3.693, "c": 3.658}, "sites": [["Mn", "1a", 0, 0, 0], ["Ni", "2e", 0, 0.5, 0.5], ["Pd", "1c", 0.5, 0.5, 0]], "relaxed_in": "r²SCAN", "starting_structure": "a calculated one from the Alexandria database"}, "values": {"magnetic_order": "ferromagnetic", "kind_of_order_is_decided_in_this_method": true, "net_moment_μB_per_formula_unit": 5.48, "magnetisation_T": 1.28, "site_moments_μB": {"Mn": 3.79, "Ni": 0.78, "Pd": 0.29}, "spin_polarisation_at_fermi_level_percent": -40, "list_of_orders": [{"order": "parallel spins", "energy_meV_per_magnetic_atom": 0}, {"order": "spins opposed in half of the Mn–Mn pairs at 3.65 Å and none at 3.69 Å", "energy_meV_per_magnetic_atom": 50}, {"order": "spins opposed in all of the Mn–Mn pairs at 3.65 Å and none at 3.69 Å", "energy_meV_per_magnetic_atom": 84}, {"order": "spins opposed in none of the Mn–Mn pairs at 3.65 Å and all at 3.69 Å", "energy_meV_per_magnetic_atom": 85}]}, "ground_state": {"method": "r²SCAN", "program": "dft", "energy_above_hull_meV_per_atom": 61}, "notes_on_the_results": {"notes": ["By their coarse meshes of k-points, the list's energies can be several meV off.", "The polarisation is averaged over about 0.1 eV, and is negative since it favours the minority spin.", "This is the lowest state found from eight collinear starts. The list's distances and energies, per Mn or Ni atom, are from rougher runs with fewer k-points, on the structure relaxed from parallel spins. With the two compared states relaxed and with the full k-points, the best other state of short period (spins opposed in all of the pairs at 3.65 Å and none at 3.69 Å) lies 82 meV per Mn or Ni atom higher. An order that turns over less often, as with two layers up and two down, or unevenly, as with one spin in four, lies closer to parallel spins, at +50 meV per Mn or Ni atom in the rougher runs, but isn't counted as the best other state. The list leaves out further states, from +88 up."]}}